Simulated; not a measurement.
{"formula": "Sc6Sn2N", "space_group": "Fm-3m", "property": "magnetic moments under pressure", "method": {"name": "r²SCAN, from cells of slightly less and more volume with the shape and atoms relaxed, at 0 K", "program": "dft", "known_error": "In our tests of r²SCAN on three strongly magnetic metals, the net moment's fall with pressure was within 12% of the measured one in two of them, but three times too small in YFe₂, and in 29 crystals whose d ln m/d ln V was 1 or more, another meta-GGA found no magnetic order in half, and typically differed by a factor of two in the rest."}, "notes": ["The values leave out spin–orbit coupling.", "The remaining notes are on the crystal's structure and ground state.", "r²SCAN can give a metal moments that are too large, or that the real one lacks, and can choose the wrong order."], "structure": {"cell": {"a": 8.978}, "sites": [["Sc", "24e", 0.2485, 0, 0], ["Sn", "8c", 0.25, 0.25, 0.25], ["N", "4a", 0, 0, 0]], "relaxed_in": "r²SCAN", "starting_structure": "a calculated one from the Alexandria database"}, "values": {"log_moment_slope_with_log_volume": 0.31, "hydrostatic_bulk_modulus_GPa": 87.0}, "ground_state": {"method": "r²SCAN", "program": "dft", "energy_above_hull_meV_per_atom": 35, "magnetic_order": "ferromagnetic"}, "notes_on_the_results": {"notes": ["With 2% less and more volume (steps of 0.02 in ln V), and the shape and atoms relaxed, in the same magnetic order, the pressure changes by +1.81 and −1.67 GPa, which is a bulk modulus of 87.0 GPa.", "The integral of the spin density's size, which is 0.55 μB per atom, changes by −0.67% when squeezed and by +0.58% when stretched, so d ln m/d ln V is 0.31. The net moment changes by −0.021 and +0.017 μB per formula unit."]}, "run_times": {"this_property": ["r²SCAN relaxation in a fixed cell, 3 runs (9 atoms, 8×8×8 k-mesh, spin-polarised, 3 steps): 14 to 17 s each on 16 vCPUs (AMD EPYC), summing to 48 s."]}}